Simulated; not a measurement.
{"formula": "TiRhPtZn", "space_group": "F-43m", "property": "Bader charges", "method": {"name": "r²SCAN, with Bader's analysis of the density", "program": "our DFT code", "known_error": "In our tests on over 100 crystals, our DFT code's and VASP's mean charges of an element differed by 0.01 e in the median, and by about 0.3 e at most, in perchlorates, where our DFT code's match a calculation with all the electrons."}, "notes": ["A Bader charge is not an oxidation state: in a salt it's usually smaller, and in an alloy it also counts how the atoms share the space.", "Our own script averages the atoms' charges, and gives any maximum of the density on a bond between two like atoms of a non-metal or metalloid to those atoms.", "Electrons between the atoms, as in an electride, count as an atom's unless the density has a maximum there.", "The values leave out spin–orbit coupling."], "values": {"mean_charges_e": {"Ti": 1.59, "Rh": -0.74, "Pt": -1.28, "Zn": 0.43}, "mean_basin_volumes_Å3": {"Ti": 8.9, "Rh": 17.4, "Pt": 20.2, "Zn": 10.9}}, "structure": {"cell": {"a": 6.124}, "sites": [["Ti", "4a", 0, 0, 0], ["Rh", "4c", 0.25, 0.25, 0.25], ["Pt", "4d", 0.75, 0.75, 0.75], ["Zn", "4b", 0.5, 0.5, 0.5]], "relaxed_in": "r²SCAN", "starting_structure": "a calculated one from the Alexandria database"}, "ground_state": {"method": "r²SCAN", "program": "our DFT code", "energy_above_hull_meV_per_atom": 64, "magnetic_order": "none"}, "run_times": {"this_property": ["Our DFT code, r²SCAN single point with Bader charges (4 atoms, 15×15×15 k-mesh): 17 s on 4 vCPUs (Intel Xeon)."]}}